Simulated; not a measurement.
{"formula": "C6H10O5", "space_group": "P2_1", "property": "spin–orbit splittings at the band edges", "method": {"name": "r²SCAN with spin–orbit coupling", "program": "dft", "known_error": "In our tests on 11 semiconductors with no atom heavier than tellurium, r²SCAN's split-off energies were typically 5% under the measured ones (in Carrier and Wei, arXiv:cond-mat/0403409), while its gaps are usually too narrow, and its spin splittings have had only one test against measurement (Sakano et al., arXiv:1205.3005)."}, "notes": ["The bands, and so the gap, were made self-consistent with spin–orbit coupling, with no atom moved.", "Coordinates of k are in the reciprocal axes of the conventional cell.", "The remaining notes are on the crystal's structure and ground state.", "In a crystal of molecules, the gap in r²SCAN+rVV10 was typically 35 to 45% narrower than by G₀W₀ in our tests."], "values": {"r²SCAN_gap_without_the_coupling_eV": 5.08, "r²SCAN_gap_with_the_coupling_eV": 5.08, "valence_top_at": "near k = (0.03, 0, −0.47)", "conduction_bottom_at": "near k = (0.28, 0, 0.03)", "valence_spin_splitting_meV": 0, "valence_spin_splitting_coefficient_α_eV_Å": "under 0.05", "conduction_spin_splitting_meV": 0}, "structure": {"cell": {"a": 6.112, "b": 8.651, "c": 6.364, "beta": 92.49}, "sites": [["C", "2a", 0.01, 0, 0.4472], ["C", "2a", 0.0343, 0.6029, 0.7429], ["C", "2a", 0.1221, 0.0793, 0.6324], ["C", "2a", 0.2382, 0.5323, 0.8475], ["C", "2a", 0.3502, 0.4587, 0.6602], ["C", "2a", 0.3881, 0.6431, 0.9717], ["H", "2a", 0.0199, 0.1743, 0.6865], ["H", "2a", 0.0704, 0.7201, 0.691], ["H", "2a", 0.1036, 0.107, 0.1544], ["H", "2a", 0.0365, 0.9494, 0.8714], ["H", "2a", 0.1025, 0.8973, 0.407], ["H", "2a", 0.276, 0.1279, 0.5813], ["H", "2a", 0.305, 0.3552, 0.0447], ["H", "2a", 0.2961, 0.6978, 0.0957], ["H", "2a", 0.3716, 0.8348, 0.8045], ["H", "2a", 0.4766, 0.0775, 0.9549], ["O", "2a", 0.1723, 0.976, 0.8009], ["O", "2a", 0.1739, 0.4073, 0.9787], ["O", "2a", 0.2071, 0.4472, 0.4945], ["O", "2a", 0.4658, 0.9092, 0.342], ["O", "2a", 0.4827, 0.7554, 0.8397]], "relaxed_in": "r²SCAN+rVV10", "starting_structure": "a measured one from the Crystallography Open Database"}, "ground_state": {"method": "r²SCAN+rVV10", "program": "dft", "energy_above_hull_meV_per_atom": 202, "magnetic_order": "none"}, "notes_on_the_results": {"notes": ["Without the coupling, neither edge is a threefold level that lies clear of the other bands, so no split-off energy is given.", "Spins at the valence edge: the band's two branches lie within 1 meV of each other. Near the zone-boundary point k = (0, 0, 0.5) they have no splitting that is linear in k, or one with a coefficient under 0.05 eV Å. The fit gives about 0.006, which is too small to be resolved here.", "Spins at the conduction edge: the band's two branches lie within 1 meV of each other. The edge is a valley away from the k-points at which time reversal makes them meet, so it has no linear coefficient.", "The remaining notes are on the crystal's structure and ground state.", "Its volume ends 7% smaller than in the measured structure from which it began. The calculation leaves out thermal and zero-point expansion."]}, "run_times": {"this_property": ["r²SCAN single point (42 atoms, 36 k-points): 26 s on 4 vCPUs (Intel Xeon).", "r²SCAN single point (42 atoms, 108 k-points): 16 s on 16 vCPUs (Intel Xeon).", "r²SCAN single point with band energies, 2 runs (42 atoms, 36 k-points): 10 s (bands at 35 k-points) and 30 s (bands at 90 k-points) on 16 vCPUs.", "r²SCAN+SOC single point with band energies (42 atoms, 36 k-points, with a search for the band edges over many further k-points): 2.6 min on 16 vCPUs (Intel Xeon).", "Together these used 59 vCPU-minutes."]}}